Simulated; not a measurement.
{"formula": "C12H10Br2N2", "space_group": "P2_1/c", "property": "electric field gradients and quadrupole couplings", "method": {"name": "r²SCAN+rVV10", "program": "dft", "known_error": "In our tests on 74 crystals, 83 quadrupole couplings of various elements lay typically 10% from the measured ones, and within 25% four times in five, though small ones can be far off."}, "notes": ["The gradients are for atoms at rest. Vzz is the tensor's principal value of largest size. A coupling is the size of eQVzz/h, for the isotope's tabulated quadrupole moment Q (Stone, IAEA, INDC(NDS)-0833, 2021). A site's number counts its element's sites in the structure's order.", "Our tests had no ²H, and no ¹⁴N in a molecule. Where water or a CH₃, NH₃ or NH₄ group turns, a measured coupling is an average, and can be far smaller.", "The remaining notes are on the crystal's structure and ground state.", "In a crystal of molecules, the gap in r²SCAN+rVV10 was typically 35 to 45% narrower than by G₀W₀ in our tests."], "values": {"sites": {"C1": {"Vzz_1e21_V_per_m2": 2.71, "asymmetry": 0.49}, "C2": {"Vzz_1e21_V_per_m2": 3.24, "asymmetry": 0.11}, "C3": {"Vzz_1e21_V_per_m2": 3.84, "asymmetry": 0.02}, "C4": {"Vzz_1e21_V_per_m2": 2.49, "asymmetry": 0.52}, "C5": {"Vzz_1e21_V_per_m2": 3.04, "asymmetry": 0.12}, "C6": {"Vzz_1e21_V_per_m2": 4.82, "asymmetry": 0.21}, "H1": {"Vzz_1e21_V_per_m2": 2.86, "asymmetry": 0.03, "isotope": "2H", "quadrupole_coupling_size_MHz": 0.198, "highest_NQR_line_MHz": 0.15}, "H2": {"Vzz_1e21_V_per_m2": 2.75, "asymmetry": 0.04, "isotope": "2H", "quadrupole_coupling_size_MHz": 0.19, "highest_NQR_line_MHz": 0.145}, "H3": {"Vzz_1e21_V_per_m2": 2.79, "asymmetry": 0.04, "isotope": "2H", "quadrupole_coupling_size_MHz": 0.193, "highest_NQR_line_MHz": 0.146}, "H4": {"Vzz_1e21_V_per_m2": 2.85, "asymmetry": 0.06, "isotope": "2H", "quadrupole_coupling_size_MHz": 0.197, "highest_NQR_line_MHz": 0.151}, "H5": {"Vzz_1e21_V_per_m2": 2.76, "asymmetry": 0.03, "isotope": "2H", "quadrupole_coupling_size_MHz": 0.19, "highest_NQR_line_MHz": 0.144}, "N": {"Vzz_1e21_V_per_m2": -9.63, "asymmetry": 0.25, "isotope": "14N", "quadrupole_coupling_size_MHz": 4.76, "highest_NQR_line_MHz": 3.87}, "Br": {"Vzz_1e21_V_per_m2": 70.8, "asymmetry": 0.06, "Vzz_axis": "towards a neighbouring C", "isotope": "79Br", "quadrupole_coupling_size_MHz": 528, "highest_NQR_line_MHz": 264}}}, "structure": {"cell": {"a": 11.955, "b": 4.304, "c": 10.873, "beta": 93.65}, "sites": [["C", "4e", 0.0527, 0.0183, 0.4684], ["C", "4e", 0.0568, 0.2086, 0.3647], ["C", "4e", 0.1565, 0.2676, 0.8071], ["C", "4e", 0.2376, 0.6176, 0.9588], ["C", "4e", 0.2488, 0.065, 0.3543], ["C", "4e", 0.3328, 0.6937, 0.5121], ["H", "4e", 0.0178, 0.667, 0.6682], ["H", "4e", 0.1625, 0.1206, 0.7266], ["H", "4e", 0.3044, 0.4872, 0.5579], ["H", "4e", 0.3283, 0.075, 0.3119], ["H", "4e", 0.3948, 0.6396, 0.4462], ["N", "4e", 0.1421, 0.6392, 0.0153], ["Br", "4e", 0.4189, 0.5738, 0.1454]], "relaxed_in": "r²SCAN+rVV10", "starting_structure": "a measured one from the Crystallography Open Database"}, "ground_state": {"method": "r²SCAN+rVV10", "program": "dft", "energy_above_hull_meV_per_atom": 289, "magnetic_order": "none"}, "notes_on_the_results": {"notes": ["Among the atoms of Br, Vzz lies along 2 different directions.", "By Löwdin's projections, Br's p orbital along the axis of Vzz holds 1.24 electrons, and the two across it 1.96 each on average. These counts move charge from anions to cations, so they compare only between sites with like neighbours, and to about 0.03 electron. In our tests such counts followed large changes of a gradient, but not always those of about 10%."]}, "run_times": {"this_property": ["r²SCAN+rVV10 single point with electric field gradients (52 atoms, 84 k-points): 13 s on 16 vCPUs (AMD EPYC).", "r²SCAN+rVV10 single point (52 atoms, 84 k-points): 23 s on 16 vCPUs (AMD EPYC).", "Together these used 9.6 vCPU-minutes."]}}